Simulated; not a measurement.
{"formula": "CaS", "space_group": "Fm-3m", "property": "lattice thermal conductivity", "of": {"temperature_K": 300}, "method": {"name": "the phonons' Boltzmann equation with three-phonon, four-phonon and isotope scattering, and wave-like tunnelling between branches, on forces from r²SCAN", "program": "The DFT code, phono3py 4.13 and FourPhonon 1.3, with our own scripts for the force constants", "known_error": "In our test of r²SCAN near 300 K on 44 crystals that are bonded in three dimensions, it lay typically 13% above single crystals' measured values and 50% above polycrystals', and one in ten was off by a factor of 2."}, "notes": ["The conductivity is a mean over directions, for the perfect lattice as it is at 0 K, whether or not that survives to this temperature.", "The force constants were fitted to the forces in 72 randomly displaced supercells, with Born charges found by perturbation theory with r²SCAN.", "The strongest bonds set the cubic forces' share, which says little of a loosely held atom.", "The carriers' medians are weighted by the heat that each mode carries, and that of the free path needn't be the product of the other two. These medians follow whichever modes still carry the heat, so more scattering can raise them.", "Branches are counted from the lowest at each wavevector.", "The phonons' mesh has 9,261 wavevectors, and a listed mode's share of the heat is that of all its equivalent wavevectors together. The modes nearest Γ also stand for the longer waves that the mesh misses, so their shares, and those of the lowest frequencies, depend on the mesh. The four-phonon rates are sampled at random, so the lifetime and share of a mode that is scattered mostly that way can be far off.", "The grains' walls are taken to scatter every phonon.", "Wavevectors q are in the reciprocal axes of the conventional cell.", "The remaining notes are on the crystal's structure and ground state.", "The gap in r²SCAN is typically 20 to 30% too narrow, by our tests."], "structure": {"cell": {"a": 5.696}, "sites": [["Ca", "4a", 0, 0, 0], ["S", "4b", 0.5, 0.5, 0.5]], "relaxed_in": "r²SCAN", "starting_structure": "a measured one from the Crystallography Open Database"}, "values": {"conductivity_W_per_m_K": 27, "isotopically_pure_conductivity_W_per_m_K": 29, "conductivity_in_100_nm_grains_W_per_m_K": 17, "frequency_below_which_heat_is_carried_in_100_nm_grains_cm-1": {"50%": 146, "90%": 226}, "percent_of_heat_by_the_lowest_three_branches_in_100_nm_grains": 85, "lattice_thermal_diffusivity_mm2_per_s": 16, "isochoric_heat_capacity_MJ_per_m3_K": 1.65, "heat_carriers": {"median_free_path_nm": 43, "median_speed_km_per_s": 3.5, "median_lifetime_ps": 11, "percent_of_heat_capacity_that_carries_half_the_heat": 7.2}, "frequency_below_which_heat_is_carried_cm-1": {"50%": 132, "90%": 212}, "percent_of_heat_by_frequency_cm-1": {"0 to 25": 6, "25 to 50": 12, "50 to 75": 7, "75 to 100": 8, "100 to 125": 12, "125 to 150": 19, "150 to 175": 14, "175 to 200": 8, "200 to 225": 6, "225 to 250": 3, "over 250": 4}, "percent_of_heat_by_branch": {"1": 36, "2": 24, "3": 30, "4": 4, "5": 3, "6": 4}, "modes_that_carry_the_most_heat": [{"branch": 3, "at": "q = (1/21, 1/21, 1/21)", "equivalent_wavevectors": 8, "frequency_cm-1": 31, "speed_km_per_s": 6.5, "lifetime_ps": 220, "percent_of_heat": 4.6}, {"branch": 1, "at": "q = (2/21, 2/21, 0)", "equivalent_wavevectors": 12, "frequency_cm-1": 29, "speed_km_per_s": 3.7, "lifetime_ps": 350, "percent_of_heat": 2.8}, {"branch": 1, "at": "q = (2/21, 0, 0)", "equivalent_wavevectors": 6, "frequency_cm-1": 21, "speed_km_per_s": 3.6, "lifetime_ps": 530, "percent_of_heat": 2.5}, {"branch": 2, "at": "q = (2/21, 0, 0)", "equivalent_wavevectors": 6, "frequency_cm-1": 21, "speed_km_per_s": 3.6, "lifetime_ps": 530, "percent_of_heat": 2.5}, {"branch": 1, "at": "q = (4/21, 2/21, 0)", "equivalent_wavevectors": 24, "frequency_cm-1": 46, "speed_km_per_s": 3.5, "lifetime_ps": 130, "percent_of_heat": 1.6}, {"branch": 1, "at": "q = (2/7, 2/21, 0)", "equivalent_wavevectors": 24, "frequency_cm-1": 63, "speed_km_per_s": 3.2, "lifetime_ps": 63, "percent_of_heat": 0.7}, {"branch": 3, "at": "q = (2/7, 4/21, 2/21)", "equivalent_wavevectors": 48, "frequency_cm-1": 133, "speed_km_per_s": 5.7, "lifetime_ps": 8.7, "percent_of_heat": 0.6}, {"branch": 1, "at": "q = (5/21, 1/7, 1/21)", "equivalent_wavevectors": 48, "frequency_cm-1": 61, "speed_km_per_s": 3.6, "lifetime_ps": 23, "percent_of_heat": 0.6}], "heat_capacity_weighted_anharmonic_linewidth_percent_of_frequency": 0.64, "cubic_forces_at_classical_thermal_displacements_percent_of_harmonic": 16, "four_phonon_percent_of_heat_carrying_phonons_scattering": 17, "tunnelling_percent_of_conductivity": 0}, "ground_state": {"method": "r²SCAN", "program": "dft", "energy_above_hull_meV_per_atom": 0, "magnetic_order": "none"}, "notes_on_the_results": {"notes": ["The conductivity would be 34% higher without four-phonon scattering, and 8% lower in the relaxation-time approximation.", "Our own correction for the longest sound waves, which phono3py's mesh samples poorly, gives 5% of the conductivity.", "By the fitted force constants, the lowest optical mode at Γ is 228 cm⁻¹, with 56% of its kinetic energy on S and 44% on Ca; and the lowest mode of the waves that double the cell, at X, is 124 cm⁻¹, moving the atoms mostly across the wavevector, with 63% of its kinetic energy on Ca and 37% on S.", "A separate calculation of its harmonic spectrum, by frozen waves, found no imaginary mode at its own wavevectors."]}, "run_times": {"this_property": ["Drawing of randomly displaced supercells: 1 s on 4 vCPUs (AMD EPYC).", "r²SCAN single point, 64 runs: from 7 s (16 atoms, 12 k-points) to 22 s (28 atoms, 12 k-points) on 4 vCPUs (AMD EPYC), summing to 15 min.", "r²SCAN single point, 12 runs: from 8 s (32 atoms, 12 k-points) to 13 s (30 atoms, 3×3×3 k-mesh) on 16 vCPUs (AMD EPYC), summing to 2.1 min.", "r²SCAN DFPT permittivity and Born charges with their ground state (2 atoms, 6×6×6 k-mesh, further k-points of its own for the field's response): 7 s on 4 vCPUs (AMD EPYC).", "phono3py and FourPhonon, phonon Boltzmann transport with three-phonon scattering and randomly sampled four-phonon processes, after a fit of force constants to given forces (2 atoms, 9,261 three-phonon q-points): 84 s on 16 vCPUs (Intel Xeon).", "Together these used 2.0 vCPU-hours."]}}